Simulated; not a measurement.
{"formula": "Ba3CdTa2O9", "space_group": "P-3m1", "property": "surface energy and band edges", "of": {"face": "(0 1 -1 2)", "termination": "half a plane of O, with BaTa at 0.49 Å beneath it as cut"}, "method": {"name": "r²SCAN on a slab, with HSE06 for the band edges that are marked so", "program": "dft", "known_error": "In our tests on ten faces, ionisation energies were on average 0.4 eV off in HSE06 and 0.8 in r²SCAN, and up to 1.1 and 1.7 too low (MgO), and seven faces' affinities 0.3 and 0.4 eV off on average, and up to 0.9 and 1.2; the surface energy is untested."}, "notes": ["The cut leaves half of one plane on each side, and a face that ends in a whole plane can have very different values.", "The cut breaks 24.4 Ba–O (2.91 to 3.00 Å), 5.4 Ta–O (2.09 Å) and 2.7 Cd–O (2.25 Å) bonds per nm², for the two new faces together.", "The slab is bare and stoichiometric. A learned potential (PET-OMat) chose its cut and starting positions, from which r²SCAN relaxed it, with its middle held. A reconstruction may have been missed.", "The remaining notes are on the crystal's structure and ground state.", "In a wide-gap oxide of Ti, V, Nb, Ta, Mo or W, the gap in r²SCAN is typically 0 to 15% below the measured edge of absorption, by our tests.", "With spin–orbit coupling a gap in r²SCAN is usually too narrow, so it needn't be nearer the real one than the gap without."], "caution": "Some of these results are doubtful; see the notes after them.", "structure": {"cell": {"a": 5.885, "c": 7.273}, "sites": [["Ba", "1a", 0, 0, 0], ["Ba", "2d", "1/3", "2/3", 0.3369], ["Cd", "1b", 0, 0, 0.5], ["Ta", "2d", "1/3", "2/3", 0.832], ["O", "3e", 0.5, 0, 0], ["O", "6i", 0.1767, 0.8233, 0.6864]], "relaxed_in": "r²SCAN", "starting_structure": "a calculated one from the Materials Project", "slab": {"atoms": 90, "thickness_A": 17.8, "surface_cell": {"a": 5.89, "b": 12.52, "gamma": 90.0}}}, "values": {"surface_energy_J_per_m2": 0.94, "ionisation_energy_eV": 5.78, "electron_affinity_eV": 1.68, "ionisation_energy_hse06_eV": 6.5, "electron_affinity_hse06_eV": 1.37, "gap_at_face_eV": 4.1, "tensile_surface_stress_averaged_over_directions_N_per_m": 0.6, "outer_atoms_move_out_from_slab_middle_A": {"O": 0.34}}, "ground_state": {"method": "r²SCAN", "program": "dft", "energy_above_hull_meV_per_atom": 0, "magnetic_order": "none"}, "notes_on_the_results": {"notes": ["Relaxing moves O atoms by up to 1.4 Å, so the values are of a face that has rearranged, and may no longer end as it was cut.", "The values leave out spin–orbit coupling, which takes the crystal's gap from 4.10 to 3.96 eV, and can move both band edges."]}, "run_times": {"this_property": ["The learned potential PET-OMat, first guess at the structure, which DFT may not use (15 atoms): 8 s on 4 vCPUs (AMD EPYC).", "The learned potential PET-OMat, screening and relaxations of candidate slabs, 3 runs (at most 128 atoms): from 1.8 min (1 face) to 9.2 min (12 faces) on 16 vCPUs (Intel Xeon), summing to 13 min.", "r²SCAN relaxation in a fixed cell, 6 runs (6 k-points, cell with vacuum): from 37 s (60 atoms, 10 steps) to 89 s (90 atoms, 7 steps) on 16 vCPUs (AMD EPYC), summing to 5.7 min.", "r²SCAN single point, 8 runs (cell with vacuum): from 19 s (60 atoms, 6 k-points) to 59 s (90 atoms, 8 k-points) on 16 vCPUs (AMD EPYC), summing to 5.0 min.", "r²SCAN single point (60 atoms, 3 k-points, cell with vacuum): 36 s on 4 vCPUs (AMD EPYC).", "r²SCAN single point, 3 runs: from 14 s (30 atoms, 30 k-points) to 27 s (15 atoms, 72 k-points) on 4 vCPUs (Intel Xeon), summing to 62 s.", "r²SCAN single point with band energies, 3 runs (90 atoms, cell with vacuum): from 93 s to 2.5 min (both of those: 8 k-points, bands at 18 k-points) on 16 vCPUs (AMD EPYC), summing to 6.3 min.", "r²SCAN single point with band energies (15 atoms, 36 k-points, bands at 1 k-point): 7 s on 4 vCPUs (AMD EPYC).", "HSE06 single point with band energies (15 atoms, 36 k-points, bands at 3 k-points): 18 s on 16 vCPUs (AMD EPYC).", "HSE06 single point, 3 runs (60 atoms, cell with vacuum): from 84 s (4 k-points) to 98 s (3 k-points) on 16 vCPUs, summing to 4.7 min.", "Together these used 9.4 vCPU-hours.", "These runs were for 3 cuts of its faces together."]}}